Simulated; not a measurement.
{"formula": "Mg13Ir", "space_group": "C2/m", "property": "Mössbauer parameters", "of": {"nucleus": "193Ir"}, "method": {"name": "r²SCAN", "program": "dft", "known_error": "These runs use's own PAW data, which differ from the ground state's."}, "notes": ["Spin–orbit coupling is left out, which can move the gradients at and beside Ir. In our tests it moved some heavy elements' by next to nothing, and Bi's in Bi₂Se₃ by over half."], "values": {"sites": {"Ir": {"isomer_shift_mm_per_s": -0.16, "quadrupole_splitting_mm_per_s": 0.55, "Vzz_1e21_V_per_m2": 3.32, "asymmetry": 0.68, "Vzz_axis": "along b"}}}, "structure": {"cell": {"a": 12.269, "b": 8.689, "c": 5.637, "beta": 101.72}, "sites": [["Mg", "2a", 0, 0, 0], ["Mg", "4i", 0.2169, 0, 0.3746], ["Mg", "4i", 0.3866, 0, 0.0789], ["Mg", "8j", 0.0755, 0.2855, 0.3153], ["Mg", "8j", 0.1714, 0.1715, 0.8034], ["Ir", "2c", 0, 0, 0.5]], "relaxed_in": "r²SCAN", "starting_structure": "a calculated one, made by putting other elements into a structure from the Materials Project or the Crystallography Open Database and relaxing it with the learned potential PET-OMat"}, "ground_state": {"method": "r²SCAN", "program": "dft", "energy_above_hull_meV_per_atom": 6, "magnetic_order": "none"}, "notes_on_the_results": {"notes": ["The parameters are for atoms at rest. Velocities are for the γ ray of 73 keV. The splitting has the sign of eQVzz, for the ground level's tabulated quadrupole moment Q of +751 mb (Stone, IAEA, INDC(NDS)-0833, 2021).", "At Ir, a coarser mesh of k-points changes the quadrupole splitting by 0.07 mm/s.", "By Löwdin's projections in the DFT code, Ir's d orbitals hold 8.75 electrons, and dxy + dx²−y² − (dxz + dyz)/2 − dz² is 0.00, with z along the axis of Vzz. These counts move charge from anions to cations, so they compare only between sites with like neighbours, and to about 0.03 electron. A positive imbalance makes Vzz more positive, but uneven p orbitals, which aren't counted, often outweigh it.", "The isomer shift is against Ir metal, from the density at the nucleus by a straight line that is fitted to the measured shifts of 7 sites. So few sites make the known error itself unsure, and five of them are complex ions, which we calculated in salts of our own choice."]}, "run_times": {"this_property": ["r²SCAN single point with electric field gradients (14 atoms, 720 k-points): 1.8 min on 4 vCPUs (Intel Xeon).", "r²SCAN single point with electric field gradients on a coarser k-mesh as a check (14 atoms, 320 k-points): 1.8 min on 4 vCPUs (Intel Xeon).", "r²SCAN single point (14 atoms, 320 k-points): 16 s on 16 vCPUs (AMD EPYC).", "Together these used 19 vCPU-minutes."]}}